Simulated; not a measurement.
{"formula": "C16H13BrN2O3", "space_group": "Cc", "property": "effective masses", "method": {"name": "r²SCAN+rVV10 without spin–orbit coupling or phonons, as the bare bands' conductivity masses, averaged over each edge's carriers at 300 K", "program": "The DFT code and BoltzTraP2 26.3.1"}, "notes": ["A carrier's mass is the harmonic mean over directions.", "The distance to the next band is the least at one k-point, among the states within 0.1 eV of the edge.", "Values are capped at 50 mₑ. A heavier mass is only rough, and the interpolation's noise can make it far too light.", "Coordinates of k are in the reciprocal axes of the conventional cell.", "The remaining notes are on the crystal's structure and ground state.", "In a crystal of molecules, the gap in r²SCAN+rVV10 was typically 35 to 45% narrower than by G₀W₀ in our tests."], "values": {"electron_mass_mₑ": 3.3, "electron_masses_by_direction_mₑ": {"at 14° from the normal to the bc plane": 1.8, "along b": 3.4, "at 14° from c": 16}, "electron_density_of_states_mass_mₑ": 3.1, "effective_density_of_conduction_states_at_300_K_per_cm3": 1.4e+20, "conduction_bottom_at": "zone-boundary point k = (1, 0, 0)", "distance_to_the_next_conduction_band_eV": 0.0, "hole_mass_mₑ": 10, "hole_masses_by_direction_mₑ": {"along b": 3.6, "at 14° from the normal to the bc plane": "over 50", "at 14° from c": "over 50"}, "hole_density_of_states_mass_mₑ": 13, "effective_density_of_valence_states_at_300_K_per_cm3": 1.2e+21, "valence_top_at": "near k = (0, 0.4, 0)", "distance_to_the_next_valence_band_eV": 0.0}, "structure": {"cell": {"a": 24.923, "b": 4.609, "c": 12.3, "beta": 99.04}, "sites": [["C", "4a", 0, -0.0078, 0], ["C", "4a", 0.004, 0.0803, 0.3059], ["C", "4a", 0.0429, 0.1899, 0.004], ["C", "4a", 0.0464, 0.1163, 0.8072], ["C", "4a", 0.0642, 0.2494, 0.9071], ["C", "4a", 0.0737, 0.3624, 0.0875], ["C", "4a", 0.1095, 0.4843, 0.5369], ["C", "4a", 0.148, 0.2644, 0.5847], ["C", "4a", 0.2367, 0.228, -0.0063], ["C", "4a", 0.2754, 0.4516, 0.0372], ["C", "4a", 0.2809, 0.4579, 0.6473], ["C", "4a", 0.3087, 0.4222, 0.4686], ["C", "4a", 0.3189, 0.2499, 0.6873], ["C", "4a", 0.3482, 0.2199, 0.5088], ["C", "4a", 0.353, 0.1379, 0.6184], ["C", "4a", 0.4809, 0.3604, 0.9004], ["H", "4a", 0.0655, 0.159, 0.7356], ["H", "4a", 0.0703, 0.3753, 0.1737], ["H", "4a", 0.1723, 0.1734, 0.4324], ["H", "4a", 0.1717, 0.4408, 0.2699], ["H", "4a", 0.1801, 0.1119, 0.2499], ["H", "4a", 0.2333, 0.1726, 0.9065], ["H", "4a", 0.2548, 0.4477, 0.2006], ["H", "4a", 0.3038, 0.4833, 0.3826], ["H", "4a", 0.3228, 0.1753, 0.7717], ["H", "4a", 0.3749, 0.1303, 0.4558], ["H", "4a", 0.448, 0.2046, 0.895], ["H", "4a", 0.4824, 0.4406, 0.0727], ["H", "4a", 0.4884, 0.3053, 0.7306], ["O", "4a", 0.1046, 0.4508, 0.9269], ["O", "4a", 0.1544, 0.2222, 0.6859], ["O", "4a", 0.188, 0.2658, 0.3051], ["N", "4a", 0.1739, 0.1116, 0.5147], ["N", "4a", 0.2088, 0.0985, 0.0587], ["Br", "4a", 0.4077, 0.129, 0.1783]], "relaxed_in": "r²SCAN+rVV10", "starting_structure": "a measured one from the Crystallography Open Database"}, "ground_state": {"method": "r²SCAN+rVV10", "program": "dft", "energy_above_hull_meV_per_atom": 275, "magnetic_order": "none"}, "notes_on_the_results": {"notes": ["Holes, whose edge lies at a point near k = (0, 0.4, 0): 3.62 mₑ along b, 54 at 14° from the normal to the bc plane and 440 at 14° from c, with a harmonic mean of 10.1. Their density-of-states mass, with all bands and valleys, is 13.3 mₑ. At the edge's own wavevector, the next band lies 0.02 eV lower. Among the states within 0.1 eV of the edge, that vertical distance falls to zero."], "on_the_method": {"known_error": "We have no test on crystals of molecules or on bands as narrow as its electrons' and holes', whose masses depend strongly on the functional, and whose real carriers often hop as small polarons."}}, "run_times": {"this_property": ["r²SCAN+rVV10 single point with band energies, 7 runs (70 atoms, 15 k-points): from 23 s (bands at 1 k-point) to 5.7 min (bands at 320 k-points) on 16 vCPUs (Intel Xeon), summing to 14 min.", "BoltzTraP2, band interpolation and Boltzmann transport (70 atoms, 6 bands, 278 irreducible k-points): 12 s on 4 vCPUs (AMD EPYC).", "Together these used 3.8 vCPU-hours."]}}